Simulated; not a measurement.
{"formula": "AgCrSe2", "space_group": "R3m", "property": "lattice thermal conductivity", "of": {"temperature_K": 600}, "method": {"name": "the phonons' Boltzmann equation with three-phonon, four-phonon and isotope scattering but none by spins, and wave-like tunnelling between branches, on forces from r²SCAN", "program": "The DFT code, phono3py 4.13 and FourPhonon 1.3, with our own scripts for the force constants", "known_error": "In our tests near 300 K, some in PBEsol, crystals that were too anharmonic for this method or had imaginary modes came out at 0.3 to 4 times the measured value."}, "notes": ["The forces are those of the antiferromagnetic state that was calculated, at 0 K. Heat that the spins carry is left out, and so is their scattering of phonons. That scattering would lower the lattice's part, above all where the spins are disordered. In our test at 300 K, MnF₂, MnO and MnTe, and NiO and Fe₂O₃ with a U, came out at 0.7 to 1.4 times their measured conductivities, but Cr₂O₃ at 3.4 times.", "An element's sites are numbered in the order in which the structure lists them.", "Wavevectors q are in the reciprocal axes of the conventional cell.", "The remaining notes are on the crystal's structure and ground state.", "r²SCAN can choose the wrong magnetic order, or give one to a crystal that really has none."], "caution": "Some of these results are doubtful; see the notes after them.", "structure": {"cell": {"a": 3.729, "c": 21.108}, "sites": [["Ag", "3a", 0, 0, 0], ["Cr", "3a", 0, 0, 0.1511], ["Se", "3a", 0, 0, 0.417], ["Se", "3a", 0, 0, 0.8801]], "relaxed_in": "r²SCAN", "starting_structure": "a measured one from the Crystallography Open Database"}, "values": {"conductivity_W_per_m_K": null}, "measured": ["The measured thermal conductivity of the lattice is about 0.55 W/(m K), at room temperature, by the laser flash method, on a sintered polycrystal (Li et al., arXiv:1701.01192, 2017).", "Defects scatter too, so a real sample's value tends to lie below a perfect crystal's."], "ground_state": {"method": "r²SCAN", "program": "dft", "energy_above_hull_meV_per_atom": 0, "magnetic_order": "antiferromagnetic"}, "notes_on_the_results": {"notes": ["The conductivity isn't settled, since at 600 K the calculated widths of its phonons are on average 56.9% of their frequencies, counting none as over 100%, and we trust this perturbation theory only up to 8%. Without four-phonon scattering, whose calculated rates are unsure once they are so high, the mean width would be 25.8%. The fitted force constants give no imaginary phonon.", "The solution itself came to 0.29 W/(m K), as a mean over directions. That and the figures below may be far off, and count as no values. In our tests, crystals that were too anharmonic mostly came out at 0.4 to 0.9 times their measured conductivities, but CuI at 4 times. The force constants were fitted to the forces in 108 randomly displaced supercells, with Born charges found by perturbation theory with PBEsol+U, on the crystal as relaxed in that, with a U of 2.8 eV on Cr.", "By direction, the solution came to 0.31 W/(m K) in the plane of a and b, and 0.26 along c.", "The heat capacity is 1.93 MJ/(m³ K). In displacements as large as classical thermal motion's, the cubic forces are 29% of the harmonic ones. The strongest bonds set that figure, which says little of a loosely held atom. Over all the modes, most of which carry little heat, the phonons' widths are on average 56.9% of their frequencies, and would be 25.8% without four-phonon scattering. Four-phonon collisions make 50% of the scattering of those that carry the heat.", "Half of the heat is carried by phonons below 134 cm⁻¹, and nine tenths below 269, in a spectrum that reaches 288 and whose widest gap runs from 213 to 227. Half is carried by free paths of over 0.25 nm, in modes that hold 12% of the heat capacity. Half is carried by phonons that are faster than 1.5 km/s, and half by those that live longer than 0.15 ps. These medians follow whichever modes still carry the heat, so more scattering can raise them.", "By frequency, in steps of 50 cm⁻¹ from zero, the shares of the heat are 11, 23, 21, 7, 15 and 24%. By branch, counted from the lowest at each wavevector, the first 6 carry 5, 4, 8, 17, 17 and 5%, and the other 6 together 45%.", "These are the 8 modes with the largest shares of the heat on this mesh of 3,969 wavevectors, each with its number of equivalent wavevectors, its frequency, speed and lifetime, and their joint share: branch 1 at q = (1/21, 0, 0), ×6, 8 cm⁻¹, 1.8 km/s, 2.7 ps, 1.4%; branch 3 at q = (1/21, 0, 0), ×6, 19 cm⁻¹, 3.4 km/s, 0.71 ps, 1.3%; branch 2 at q = (1/21, 0, 0), ×6, 11 cm⁻¹, 2.1 km/s, 1.8 ps, 1.2%; branch 1 at q = (1/21, 0, 1/3), ×6, 15 cm⁻¹, 1.9 km/s, 1.2 ps, 0.6%; branch 2 at q = (1/21, 0, 1/3), ×6, 16 cm⁻¹, 2.0 km/s, 0.68 ps, 0.4%; branch 2 at q = (0, 0, 1/3), ×2, 8 cm⁻¹, 1.5 km/s, 2.5 ps, 0.4%; branch 1 at q = (0, 0, 1/3), ×2, 8 cm⁻¹, 1.5 km/s, 2.5 ps, 0.4%; branch 5 at q = (1/21, 1/7, 1/3), ×12, 88 cm⁻¹, 3.8 km/s, 0.12 ps, 0.3%. The modes nearest Γ also stand for the longer waves that the mesh misses, so their shares, and those of the lowest frequencies, depend on the mesh. The four-phonon rates are sampled at random, so the lifetime and share of a mode that is scattered mostly that way can be far off.", "It would be 67% higher without four-phonon scattering, the same with one isotope of each element, and the same by relaxation times. Tunnelling between modes gives 73% of it, or 0.21 W/(m K), which is left out of the shares of the heat above. In grains of 100 nm, whose walls scatter every phonon, it is 0.29 W/(m K), or 100% as much. Of the heat in those grains, tunnelling aside, half is carried below 134 cm⁻¹ and nine tenths below 269, and the lowest three branches carry 16%. With the bulk crystal's tunnelling, the conductivity within such a grain is 0.31 W/(m K) along a, 0.31 along b and 0.26 along c. Tunnelling isn't calculated again for the mean values without four-phonon scattering, with one isotope of each element and in grains, but is held at 0.21 W/(m K).", "By the fitted force constants, the lowest optical mode at Γ is 41 cm⁻¹, moving the atoms mostly perpendicular to c, with 65% of its kinetic energy on Ag, 24% on Se (18% on Se2) and 11% on Cr; and the lowest mode of the waves that double the cell, at q = (0, 1/2, 1), is 21 cm⁻¹, moving the atoms mostly perpendicular to c, with 94% of its kinetic energy on Ag. Under 40 cm⁻¹ the fit can be off by tens of cm⁻¹, and can hide a weak instability.", "At 600 K its phonons are strongly damped. Heat then also shifts their frequencies, which is left out, and can change the value by a third or more.", "A separate calculation of its harmonic spectrum, by frozen waves, found no imaginary mode at its own wavevectors.", "The remaining notes are on the crystal's structure and ground state.", "Learned potentials relaxed some other structures of this formula and put them higher, and DFT didn't calculate them, so one may still be lower.", "Without a U, the gap in r²SCAN of a compound with moments on an open d shell can be several times too narrow."]}, "run_times": {"this_property": ["Drawing of randomly displaced supercells: 1 s on 4 vCPUs (AMD EPYC).", "r²SCAN single point, 112 runs (spin-polarised): from 15 s (40 atoms, 5 k-points) to 69 s (40 atoms, 24 k-points) on 16 vCPUs (AMD EPYC), summing to 57 min.", "PBEsol+U single point, 14 runs (8 atoms, spin-polarised): from 8 s (64 k-points) to 27 s (392 k-points) on 4 vCPUs (AMD EPYC), summing to 3.3 min.", "PBEsol+U search for the lowest filling of the orbitals, 2 runs (8 atoms, 16 k-points, spin-polarised, light settings): 5 to 6 s each on 4 vCPUs (AMD EPYC).", "PBEsol+U relaxation (8 atoms, 128 k-points, spin-polarised, 6 steps): 27 s on 4 vCPUs (AMD EPYC).", "PBEsol+U single point with band energies, 5 runs (8 atoms, 256 k-points, spin-polarised): from 18 s (bands at 11 k-points) to 36 s (bands at 89 k-points) on 4 vCPUs (AMD EPYC), summing to 1.9 min.", "PBEsol+U DFPT permittivity and Born charges with their ground state (8 atoms, 256 k-points, 1,536-point k-mesh for the field's response in a reduced basis, spin-polarised): 9.6 min on 32 vCPUs (Intel Xeon).", "phono3py and FourPhonon, phonon Boltzmann transport with three-phonon scattering and randomly sampled four-phonon processes, after a fit of force constants to given forces (4 atoms, 3,969 three-phonon q-points): 3.4 min on 16 vCPUs (AMD EPYC).", "Together these used 22 vCPU-hours."]}}